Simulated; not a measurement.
{"formula": "SrCo4O8", "space_group": "C2/m", "property": "relaxed structure and formation energy", "method": {"name": "r²SCAN+U (U = 2.3 eV on Co)", "program": "dft", "known_error": "On oxides and halides with a U in our tests, it missed measured formation enthalpies by 0.03 eV per atom and volumes by 1% on average. Its competing phases and elements may have used any of our builds. Put on one zero, their energies agreed within 0.13 meV per atom in nine of ten, but about one magnetic run in fifty ended in another state."}, "notes": ["A learned potential took the relaxation's first steps, and DFT finished it. No distortion of lower symmetry was looked for, except any that an order of spins or orbitals brings, so the crystal may be unstable against one.", "The hull is built from a list of measured and predicted phases of these elements, in the same method. Most of those were relaxed by a learned potential and then loosely by DFT, which in a few left the potential's cell as it was.", "The energies of the metals with a U, and of O₂, F₂ and Cl₂, each have a shift that is fitted to measured formation enthalpies.", "A label such as Co1 counts that element's sites, in the structure's order.", "The formation energy is relative to fcc Sr (ferromagnetic in r²SCAN, unlike the real metal; the moments lower that metal by about 8 meV per Sr atom), Co's fitted energy and O₂'s fitted energy.", "In our tests on oxides, the gap in r²SCAN with a U missed measured ones by 0.5 eV on average, and was about as often too wide as too narrow.", "r²SCAN+U can choose the wrong magnetic order, or give one to a crystal that really has none.", "With a U, an order of the d orbitals can distort a crystal far more than it really does."], "caution": "Some of these results are doubtful; see the notes after them.", "structure": {"cell": {"a": 9.692, "b": 5.626, "c": 6.654, "beta": 117.9}, "sites": [["Sr", "2a", 0, 0, 0], ["Co", "2c", 0, 0, 0.5], ["Co", "2d", 0, 0.5, 0.5], ["Co", "4f", 0.25, 0.25, 0.5], ["O", "4i", 0.2214, 0, 0.662], ["O", "4i", 0.2776, 0, 0.3325], ["O", "8j", 0.0327, 0.25, 0.3344]], "relaxed_in": "r²SCAN+U (U = 2.3 eV on Co)", "before_relaxation": {"source": "a calculated one, made by putting other elements into a structure from the Materials Project or the Crystallography Open Database and relaxing it with the learned potential PET-OMat", "space_group": "R-3m", "cell": {"a": 5.644, "c": 17.842}, "sites": [["Sr", "3a", 0, 0, 0], ["Co", "3b", 0, 0, 0.5], ["Co", "9d", 0.5, 0, 0.5], ["O", "6c", 0, 0, 0.2202], ["O", "18h", 0.1657, 0.8343, 0.1113]]}}, "values": {"formation_energy_eV_per_atom": -1.451, "energy_above_hull_meV_per_atom": 29, "band_gap_eV": 1.48, "gap_is_direct": false, "least_direct_gap_eV": 1.49, "density_g_per_cm3": 4.68, "volume_Å3_per_atom": 12.33, "magnetic_order": "antiferromagnetic", "kind_of_order_is_decided_in_this_method": true, "net_moment_μB_per_formula_unit": 0.0, "dimensions_of_bonding": 3, "is_polar": false, "nearest_neighbours_Å": {"Co–O": 1.87, "Sr–O": 2.52}, "neighbours": {"Sr": "6 O (4 at 2.52 and 2 at 2.56 Å)", "Co1 and Co2": "6 O at 1.90 to 1.91 Å [CoO₆ octahedron, angles 83 to 97°]", "Co3": "6 O (4 at 1.87 and 2 at 1.89 Å) [CoO₆ octahedron, angles 83 to 97°]", "O1": "3 Co (2 at 1.87 and 1 at 1.90 Å)", "O2 and O3": "3 Co at 1.87 to 1.91 Å and 1 Sr at 2.52 to 2.56 Å"}, "shortest_distances_of_other_pairs_Å": {"Co–Co": 2.8, "Sr–Co": 3.33}, "lowest_mixture_of_other_formulas": [{"formula": "SrCo3O6", "space_group": "C2", "share_of_atoms": 0.769, "formation_energy_eV_per_atom": -1.619, "structure_is_by_analogy": true}, {"formula": "Co3O4", "space_group": "Fd-3m", "share_of_atoms": 0.179, "formation_energy_eV_per_atom": -1.309, "structure_is_from": "the Materials Project"}, {"formula": "O2", "share_of_atoms": 0.051}], "energy_above_that_mixture_meV_per_atom": 29}, "notes_on_the_results": {"notes": ["The crystal's relaxation began in space group R-3m with 13 atoms in the primitive cell, and didn't keep that symmetry.", "Through its 6 O, Sr shares edges with 6 Co, and corners with 6 Co. Through their 6 O, Co1 and Co3 each share edges with 2 Sr and 6 Co. Through its 6 O, Co2 shares edges with 6 Co, and corners with 6 Sr.", "No other structure of this formula was found to lie lower.", "Occupations of the d shells' natural orbitals, out of 1 for each spin, with U = 2.3 eV on Co: Co2, 0.99 × 2, 0.98, 0.33 × 2 in both spins; Co1, 0.99 × 2, 0.98, 0.35, 0.34 in both spins; Co3, majority 1.00 × 2, 0.99, 0.56, 0.54 and minority 0.99 × 2, 0.44, 0.39, 0.18.", "The electrons with a U may settle in several states, and this is the lowest that a search found in this cell. The orbitals with a U have less symmetry than the starting structure, and the atoms were free to follow.", "The band gap is indirect, from the zone-boundary point k = (1, 0, 0) to the zone-boundary point k = (1, 0, −0.5). The least direct gap lies at the zone-boundary point k = (1, 0, 0). Here k is in the reciprocal axes of the conventional cell."]}, "run_times": {"relaxation_and_ground_state": ["The learned potential PET-OMat, first guess at the structure, which DFT may not use (13 atoms): 9 s on 4 vCPUs (AMD EPYC).", "r²SCAN+U single point, 24 runs: from 8 s (13 atoms, 60 k-points, light settings) to 84 s (13 atoms, 60 k-points, spin-polarised) on 4 vCPUs (AMD EPYC), summing to 14 min.", "r²SCAN+U single point, 13 runs (spin-polarised): from 9 s to 31 s (both of those: 13 atoms, 144 k-points, light settings) on 16 vCPUs (AMD EPYC), summing to 3.8 min.", "r²SCAN+U search for the lowest filling of the orbitals, 4 runs (13 atoms, 16 k-points, spin-polarised, light settings): 23 s to 12 min each on 4 vCPUs (AMD EPYC), summing to 18 min.", "r²SCAN+U relaxation, 3 runs (13 atoms, spin-polarised): from 12 s (60 k-points, 6 steps) to 33 s (4×4×4 k-mesh, 5 steps) on 16 vCPUs, summing to 60 s.", "r²SCAN+U single point with band energies, 2 runs (13 atoms, 240 k-points, spin-polarised): 22 s (bands at 38 k-points) and 35 s (bands at 195 k-points) on 16 vCPUs (AMD EPYC).", "Together these used 3.7 vCPU-hours."]}}